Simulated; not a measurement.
{"series": "On LaF₃(0001), one La atom takes one Me₂amd after another", "what_changes": "their number", "about": "These values are gathered from the members' own records, and the series may have further members that aren't given here. A pair of members is compared in the methods that have both. The methods disagree on it if two put it in opposite orders, each by more than any stated margin, and it's otherwise too close to tell if one is within that margin. Signs are counted likewise. A percentage is null where the mean size is within the margin. Agreement between methods doesn't show that they're right.", "quantities": [{"quantity": "the energy to take up the last ligand from its acid, in eV", "methods_and_checks": ["A model of a step in thermal atomic layer etching. Materials and reagents are varied systematically, so this pair needn't be a known or workable etch. Each value is the energy of its equation's right side less the left, so a large positive one is a very unfavourable step. What isn't in square brackets is a gas. Each gas is the one written molecule, though some would condense or form dimers, as those of Al and Ga do strongly. Plane-wave PAW DFT, with no zero-point terms. Learned potentials proposed the structures, r²SCAN+rVV10 converged them, and any other method is a single point on those. RPBE has no dispersion term, so can put a state that dispersion binds, as it does a large adsorbed molecule, far too high. This sort missed our check against the temperatures at which chlorosilanes and TiCl₄ begin to etch fluoride powders, which tests only an order. Over 17 cases, the energy of an atom's whole removal from one flat face in r²SCAN+rVV10 put 28 of 38 like pairs (74%) in the measured order, where the mark was 75% and chance gives 50%. Those cases rest on seven slabs, and no other ligand or sort of surface was tested. With two or more ligands on the atom, one search alone can miss a far lower form. "], "members": [{"member": "1", "note": "[surface] + H(Me₂amd) → [La with 1 Me₂amd] + HF. Me₂amd is N,N'-dimethylacetamidinate.", "r²SCAN+rVV10": 0.91, "HSE06-D3(BJ)": 0.72, "rev-vdW-DF2": 0.93, "RPBE": 1.75, "ωB97M-V": 0.85}, {"member": "2", "note": "[La with 1 Me₂amd] + H(Me₂amd) → [La with 2 Me₂amd] + HF. Me₂amd is N,N'-dimethylacetamidinate.", "r²SCAN+rVV10": 0.83, "HSE06-D3(BJ)": 0.64, "rev-vdW-DF2": 0.84, "RPBE": 1.79, "ωB97M-V": 0.76}, {"member": "3", "note": "[La with 2 Me₂amd] + H(Me₂amd) → [La with 3 Me₂amd] + HF. With 3 Me₂amd, a ligand is mainly bonded to a neighbouring La atom. Me₂amd is N,N'-dimethylacetamidinate. By a learned potential, the surface with 3 Me₂amd on its La atom and 3 F fewer is metastable by about 1.2 eV. Its own record lists a doubt.", "r²SCAN+rVV10": 2.14, "HSE06-D3(BJ)": 1.98, "rev-vdW-DF2": 2.06, "RPBE": 3.23, "ωB97M-V": 2.12}], "agreement": {"margin": 0.03, "all methods but RPBE": {"on_each_member's_sign": {"agree": 3, "disagree": 0}, "on_each_pair's_order": {"agree": 3, "disagree": 0}}, "all methods": {"on_each_member's_sign": {"agree": 3, "disagree": 0}, "on_each_pair's_order": {"agree": 2, "disagree": 1}}, "HSE06-D3(BJ) against r²SCAN+rVV10": {"on_each_member's_sign": {"agree": 3, "disagree": 0}, "on_each_pair's_order": {"agree": 3, "disagree": 0}, "mean_difference": -0.18, "mean_absolute_difference_as_percent_of_the_mean_size": 13.9, "mean_absolute_difference_in_changes_between_members_as_percent_of_their_mean_size": 2.3}, "rev-vdW-DF2 against r²SCAN+rVV10": {"on_each_member's_sign": {"agree": 3, "disagree": 0}, "on_each_pair's_order": {"agree": 3, "disagree": 0}, "mean_difference": -0.0167, "mean_absolute_difference_as_percent_of_the_mean_size": 2.8, "mean_absolute_difference_in_changes_between_members_as_percent_of_their_mean_size": 7.6}, "ωB97M-V against r²SCAN+rVV10": {"on_each_member's_sign": {"agree": 3, "disagree": 0}, "on_each_pair's_order": {"agree": 3, "disagree": 0}, "mean_difference": -0.05, "mean_absolute_difference_as_percent_of_the_mean_size": 3.9, "mean_absolute_difference_in_changes_between_members_as_percent_of_their_mean_size": 3.8}, "RPBE against r²SCAN+rVV10": {"on_each_member's_sign": {"agree": 3, "disagree": 0}, "on_each_pair's_order": {"agree": 2, "disagree": 1}, "mean_difference": 0.963, "mean_absolute_difference_as_percent_of_the_mean_size": 74.5, "mean_absolute_difference_in_changes_between_members_as_percent_of_their_mean_size": 19.1}}}, {"quantity": "the energy for the atom to leave with its ligands, in eV", "methods_and_checks": ["A model of a step in thermal atomic layer etching. Materials and reagents are varied systematically, so this pair needn't be a known or workable etch. Each value is the energy of its equation's right side less the left, so a large positive one is a very unfavourable step. What isn't in square brackets is a gas. Each gas is the one written molecule, though some would condense or form dimers, as those of Al and Ga do strongly. Plane-wave PAW DFT, with no zero-point terms. Learned potentials proposed the structures, r²SCAN+rVV10 converged them, and any other method is a single point on those. RPBE has no dispersion term, so can put a state that dispersion binds, as it does a large adsorbed molecule, far too high. This sort missed our check against the temperatures at which chlorosilanes and TiCl₄ begin to etch fluoride powders, which tests only an order. Over 17 cases, the energy of an atom's whole removal from one flat face in r²SCAN+rVV10 put 28 of 38 like pairs (74%) in the measured order, where the mark was 75% and chance gives 50%. Those cases rest on seven slabs, and no other ligand or sort of surface was tested. With two or more ligands on the atom, one search alone can miss a far lower form. "], "members": [{"member": "1", "note": "[La with 1 Me₂amd] → [vacancy] + LaF₂(Me₂amd).", "r²SCAN+rVV10": 5.79, "HSE06-D3(BJ)": 5.45, "rev-vdW-DF2": 4.79, "RPBE": 1.84, "ωB97M-V": 6.0}, {"member": "2", "note": "[La with 2 Me₂amd] → [vacancy] + LaF(Me₂amd)₂.", "r²SCAN+rVV10": 5.58, "HSE06-D3(BJ)": 5.33, "rev-vdW-DF2": 4.59, "RPBE": 0.86, "ωB97M-V": 5.82}, {"member": "3", "note": "[La with 3 Me₂amd] → [vacancy] + La(Me₂amd)₃. With 3 Me₂amd, a ligand is mainly bonded to a neighbouring La atom. By a learned potential, the surface with 3 Me₂amd on its La atom and 3 F fewer is metastable by about 1.2 eV. Its own record lists a doubt.", "r²SCAN+rVV10": 4.22, "HSE06-D3(BJ)": 4.05, "rev-vdW-DF2": 3.32, "RPBE": -1.39, "ωB97M-V": 4.44}], "agreement": {"margin": 0.03, "all methods but RPBE": {"on_each_member's_sign": {"agree": 3, "disagree": 0}, "on_each_pair's_order": {"agree": 3, "disagree": 0}}, "all methods": {"on_each_member's_sign": {"agree": 2, "disagree": 1}, "on_each_pair's_order": {"agree": 3, "disagree": 0}}, "HSE06-D3(BJ) against r²SCAN+rVV10": {"on_each_member's_sign": {"agree": 3, "disagree": 0}, "on_each_pair's_order": {"agree": 3, "disagree": 0}, "mean_difference": -0.253, "mean_absolute_difference_as_percent_of_the_mean_size": 4.9, "mean_absolute_difference_in_changes_between_members_as_percent_of_their_mean_size": 10.8}, "rev-vdW-DF2 against r²SCAN+rVV10": {"on_each_member's_sign": {"agree": 3, "disagree": 0}, "on_each_pair's_order": {"agree": 3, "disagree": 0}, "mean_difference": -0.963, "mean_absolute_difference_as_percent_of_the_mean_size": 18.5, "mean_absolute_difference_in_changes_between_members_as_percent_of_their_mean_size": 6.4}, "ωB97M-V against r²SCAN+rVV10": {"on_each_member's_sign": {"agree": 3, "disagree": 0}, "on_each_pair's_order": {"agree": 3, "disagree": 0}, "mean_difference": 0.223, "mean_absolute_difference_as_percent_of_the_mean_size": 4.3, "mean_absolute_difference_in_changes_between_members_as_percent_of_their_mean_size": 1.9}, "RPBE against r²SCAN+rVV10": {"on_each_member's_sign": {"agree": 2, "disagree": 1}, "on_each_pair's_order": {"agree": 3, "disagree": 0}, "mean_difference": -4.76, "mean_absolute_difference_as_percent_of_the_mean_size": 91.6, "mean_absolute_difference_in_changes_between_members_as_percent_of_their_mean_size": 105.7}}}, {"quantity": "the energy of the whole removal from this site, in eV", "methods_and_checks": ["A model of a step in thermal atomic layer etching. Materials and reagents are varied systematically, so this pair needn't be a known or workable etch. Each value is the energy of its equation's right side less the left, so a large positive one is a very unfavourable step. What isn't in square brackets is a gas. Each gas is the one written molecule, though some would condense or form dimers, as those of Al and Ga do strongly. Plane-wave PAW DFT, with no zero-point terms. Learned potentials proposed the structures, r²SCAN+rVV10 converged them, and any other method is a single point on those. RPBE has no dispersion term, so can put a state that dispersion binds, as it does a large adsorbed molecule, far too high. This sort missed our check against the temperatures at which chlorosilanes and TiCl₄ begin to etch fluoride powders, which tests only an order. Over 17 cases, the energy of an atom's whole removal from one flat face in r²SCAN+rVV10 put 28 of 38 like pairs (74%) in the measured order, where the mark was 75% and chance gives 50%. Those cases rest on seven slabs, and no other ligand or sort of surface was tested. With two or more ligands on the atom, one search alone can miss a far lower form. "], "members": [{"member": "1", "note": "[surface] + H(Me₂amd) → [vacancy] + LaF₂(Me₂amd) + HF.", "r²SCAN+rVV10": 6.7, "HSE06-D3(BJ)": 6.17, "rev-vdW-DF2": 5.73, "RPBE": 3.59, "ωB97M-V": 6.85}, {"member": "2", "note": "[surface] + 2 H(Me₂amd) → [vacancy] + LaF(Me₂amd)₂ + 2 HF.", "r²SCAN+rVV10": 7.32, "HSE06-D3(BJ)": 6.7, "rev-vdW-DF2": 6.36, "RPBE": 4.41, "ωB97M-V": 7.43}, {"member": "3", "note": "[surface] + 3 H(Me₂amd) → [vacancy] + La(Me₂amd)₃ + 3 HF. Its own record lists a doubt.", "r²SCAN+rVV10": 8.1, "HSE06-D3(BJ)": 7.39, "rev-vdW-DF2": 7.16, "RPBE": 5.39, "ωB97M-V": 8.17}], "agreement": {"margin": 0.03, "all methods but RPBE": {"on_each_member's_sign": {"agree": 3, "disagree": 0}, "on_each_pair's_order": {"agree": 3, "disagree": 0}}, "all methods": {"on_each_member's_sign": {"agree": 3, "disagree": 0}, "on_each_pair's_order": {"agree": 3, "disagree": 0}}, "HSE06-D3(BJ) against r²SCAN+rVV10": {"on_each_member's_sign": {"agree": 3, "disagree": 0}, "on_each_pair's_order": {"agree": 3, "disagree": 0}, "mean_difference": -0.62, "mean_absolute_difference_as_percent_of_the_mean_size": 8.4, "mean_absolute_difference_in_changes_between_members_as_percent_of_their_mean_size": 12.9}, "rev-vdW-DF2 against r²SCAN+rVV10": {"on_each_member's_sign": {"agree": 3, "disagree": 0}, "on_each_pair's_order": {"agree": 3, "disagree": 0}, "mean_difference": -0.957, "mean_absolute_difference_as_percent_of_the_mean_size": 13.0, "mean_absolute_difference_in_changes_between_members_as_percent_of_their_mean_size": 2.1}, "ωB97M-V against r²SCAN+rVV10": {"on_each_member's_sign": {"agree": 3, "disagree": 0}, "on_each_pair's_order": {"agree": 3, "disagree": 0}, "mean_difference": 0.11, "mean_absolute_difference_as_percent_of_the_mean_size": 1.5, "mean_absolute_difference_in_changes_between_members_as_percent_of_their_mean_size": 5.7}, "RPBE against r²SCAN+rVV10": {"on_each_member's_sign": {"agree": 3, "disagree": 0}, "on_each_pair's_order": {"agree": 3, "disagree": 0}, "mean_difference": -2.91, "mean_absolute_difference_as_percent_of_the_mean_size": 39.5, "mean_absolute_difference_in_changes_between_members_as_percent_of_their_mean_size": 28.6}}}, {"quantity": "the energy of the whole removal from the bulk crystal, in eV", "methods_and_checks": ["A model of a step in thermal atomic layer etching. Materials and reagents are varied systematically, so this pair needn't be a known or workable etch. Each value is the energy of its equation's right side less the left, so a large positive one is a very unfavourable step. What isn't in square brackets is a gas. Each gas is the one written molecule, though some would condense or form dimers, as those of Al and Ga do strongly. Plane-wave PAW DFT, with no zero-point terms. Learned potentials proposed the structures, r²SCAN+rVV10 converged them, and any other method is a single point on those. RPBE has no dispersion term, so can put a state that dispersion binds, as it does a large adsorbed molecule, far too high. This sort missed our check against the temperatures at which chlorosilanes and TiCl₄ begin to etch fluoride powders, which tests only an order. Over 17 cases, the energy of an atom's whole removal from one flat face in r²SCAN+rVV10 put 28 of 38 like pairs (74%) in the measured order, where the mark was 75% and chance gives 50%. Those cases rest on seven slabs, and no other ligand or sort of surface was tested. With two or more ligands on the atom, one search alone can miss a far lower form. "], "members": [{"member": "1", "note": "[La's share of the crystal] + H(Me₂amd) → LaF₂(Me₂amd) + HF.", "r²SCAN+rVV10": 4.97, "HSE06-D3(BJ)": 4.7, "rev-vdW-DF2": 4.34, "RPBE": 2.93, "ωB97M-V": 5.08}, {"member": "2", "note": "[La's share of the crystal] + 2 H(Me₂amd) → LaF(Me₂amd)₂ + 2 HF.", "r²SCAN+rVV10": 5.59, "HSE06-D3(BJ)": 5.23, "rev-vdW-DF2": 4.97, "RPBE": 3.75, "ωB97M-V": 5.66}, {"member": "3", "note": "[La's share of the crystal] + 3 H(Me₂amd) → La(Me₂amd)₃ + 3 HF. Its own record lists a doubt.", "r²SCAN+rVV10": 6.36, "HSE06-D3(BJ)": 5.92, "rev-vdW-DF2": 5.77, "RPBE": 4.72, "ωB97M-V": 6.4}], "agreement": {"margin": 0.03, "all methods but RPBE": {"on_each_member's_sign": {"agree": 3, "disagree": 0}, "on_each_pair's_order": {"agree": 3, "disagree": 0}}, "all methods": {"on_each_member's_sign": {"agree": 3, "disagree": 0}, "on_each_pair's_order": {"agree": 3, "disagree": 0}}, "HSE06-D3(BJ) against r²SCAN+rVV10": {"on_each_member's_sign": {"agree": 3, "disagree": 0}, "on_each_pair's_order": {"agree": 3, "disagree": 0}, "mean_difference": -0.357, "mean_absolute_difference_as_percent_of_the_mean_size": 6.3, "mean_absolute_difference_in_changes_between_members_as_percent_of_their_mean_size": 12.2}, "rev-vdW-DF2 against r²SCAN+rVV10": {"on_each_member's_sign": {"agree": 3, "disagree": 0}, "on_each_pair's_order": {"agree": 3, "disagree": 0}, "mean_difference": -0.613, "mean_absolute_difference_as_percent_of_the_mean_size": 10.9, "mean_absolute_difference_in_changes_between_members_as_percent_of_their_mean_size": 2.9}, "ωB97M-V against r²SCAN+rVV10": {"on_each_member's_sign": {"agree": 3, "disagree": 0}, "on_each_pair's_order": {"agree": 3, "disagree": 0}, "mean_difference": 0.0733, "mean_absolute_difference_as_percent_of_the_mean_size": 1.3, "mean_absolute_difference_in_changes_between_members_as_percent_of_their_mean_size": 5.0}, "RPBE against r²SCAN+rVV10": {"on_each_member's_sign": {"agree": 3, "disagree": 0}, "on_each_pair's_order": {"agree": 3, "disagree": 0}, "mean_difference": -1.84, "mean_absolute_difference_as_percent_of_the_mean_size": 32.6, "mean_absolute_difference_in_changes_between_members_as_percent_of_their_mean_size": 28.8}}}]}